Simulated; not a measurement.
{"formula": "LaInO3", "space_group": "Pnma", "property": "point defect", "of": {"defect": "Sn on In's site"}, "method": {"name": "HSE06 supercell at one k-point, with the atoms held where r²SCAN left them after a search in PBEsol, and corrected for its size", "program": "VASP 6.6.1, with our DFT code for the band gap and the permittivities, and pydefect 0.10.1 for the correction", "known_error": "Twenty donors' levels were 0.13 eV from measured ones on average, but the eight deeper than 0.1 eV were 0.3 off and the worst 1.2."}, "notes": ["Charges from +1 to −1 were calculated, in a supercell of 80 atoms whose images lie 11.5 Å apart. There, at one mean-value k-point, away from Γ, VASP relaxed nine defect structures with PBEsol, and then, with r²SCAN, the best at each charge that the defect held. A relaxation stops, often at its first step in the second functional, once it is predicted to gain under 4 meV more in the first or 8 meV in the second, and that gain is counted. One that runs out of steps may have up to 50 meV left. The size correction (after Kumagai and Oba) uses a static permittivity of 22 to 28 by axis.", "Only the nearest neighbours are listed, so longer bonds may be left out.", "The remaining notes are on the crystal's structure and ground state.", "The gap in r²SCAN is typically 20 to 30% too narrow, by our tests."], "caution": "Some of these results are doubtful; see the notes after them.", "values": {"host_band_gap_eV": 4.3, "stable_charges": [1, 0], "further_charges_may_be_stable": true, "transition_levels": [{"charges": "+1/0", "above_valence_band_eV": 4.29, "below_conduction_band_eV": 0.01, "kind": "shallow donor"}]}, "structure": {"cell": {"a": 5.95, "b": 8.251, "c": 5.735}, "sites": [["La", "4c", 0.0533, 0.25, 0.4845], ["In", "4a", 0, 0, 0], ["O", "4c", 0.4552, 0.25, 0.6129], ["O", "8d", 0.1983, 0.5597, 0.696]], "relaxed_in": "r²SCAN", "starting_structure": "a measured one from the Crystallography Open Database"}, "ground_state": {"method": "r²SCAN", "program": "our DFT code", "energy_above_hull_meV_per_atom": 0, "magnetic_order": "none"}, "notes_on_the_results": {"notes": ["VASP then ran HSE06 on three of the defect's structures and on the perfect cell, with the atoms held. Those are the states that were stable in r²SCAN or might become so, and the hybrid hasn't tested any other charge. The valence-band top is the perfect cell's highest level, moved by r²SCAN's step from its k-point to the true top, and the gap of 4.3 eV is HSE06's by our DFT code.", "As the Fermi level rises through the gap, the defect's charge goes from +1 to 0. (+1/0) is shallow: no deeper state of its electron was found, and a hydrogen-like model with a calculated band mass of 0.47 free-electron masses binds it by roughly 0.011 eV. No negative state was found to be stable in the gap (but no starting structure put a second electron into the first one's distortion).", "Counting from the valence-band top, the study from r²SCAN's energies, in the same gap, has (+1/0) at 4.20 eV. That study's energy at a charge of 0 isn't plain r²SCAN's, whose self-interaction tends to spread a carrier. The trapped electron's energy is taken from its orbital, as calculated in the same structure without that carrier. Not all of that study's levels are settled.", "At a charge of +1, it has 6 O at 2.09 Å, where In had 6 O at 2.17 Å.", "At a charge of −1 the extra electrons spread widely from each of the search's usual starting structures that settled in PBEsol, whose conduction band lies too low. So four distorted starting structures were relaxed again at a k-point where that band lies 0.55 eV higher. The lowest structure that kept those electrons localised was relaxed in r²SCAN at the usual k-point, and kept them there too.", "A shallow level's depth isn't the hybrid's own, since the model takes its mass and permittivity from the study in r²SCAN. HSE06 often makes so wide a gap too narrow, by a few tenths of an eV or, in the widest, by over 2 eV, so levels may lie further from one edge or both than is given, and one just inside the true gap may be missed.", "The remaining notes are on the crystal's structure and ground state.", "Only estimates put some other structures of this formula higher, so one may still be lower. They rest partly on a stored DFT result in our DFT code's r²SCAN, and partly on structures that a learned potential relaxed, and DFT didn't."]}, "run_times": {"this_property": ["Our DFT code, r²SCAN single point (20 atoms, 36 k-points): 11 s on 4 vCPUs (Intel Xeon 6975P-C).", "Our DFT code, HSE06 single point with band energies (20 atoms, 24 k-points, bands at 2 k-points): 52 s on 16 vCPUs (AMD EPYC).", "Our DFT code, r²SCAN single point with band energies (20 atoms, 64 k-points, bands at 4 k-points): 9 s on 4 vCPUs (AMD EPYC 9R45).", "Our DFT code, r²SCAN DFPT Γ-point phonons, permittivity and Born charges with their ground state (20 atoms, 36 k-points, further k-points of its own for the field's response): 1.9 min on 4 vCPUs (AMD EPYC 9R45).", "pydefect, finite-size charge corrections, 14 runs: 2 to 3 s each on 4 vCPUs (AMD EPYC), summing to 32 s.", "Its runs, timed or not, include those on the perfect crystal, and the semilocal search for the defect's structures."]}}